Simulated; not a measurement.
{"material": "Zr₂Rh on Si(001)", "family": "metallic compounds on silicon and germanium", "design": {"semiconductor": "Si", "face": "(001)", "contact": "Zr2Rh"}, "name": "Zr₂Rh on Si(001)", "semiconductor": "Si", "semiconductor_face": "(001)", "contact": "Zr2Rh", "contact_structure": "relaxed from COD 1524522", "contact_space_group": "I4/mcm", "spin": "none, so any magnetic order is left out", "terminating_element": null, "segregated_element": null, "method": "Periodic cells of alternating semiconductor and contact, each with two interfaces and its own orientation of the contact, which takes the strain. The learned potential PET-MAD chose each cell's endings and arrangement. Our DFT code then relaxed all but the semiconductor's middle in r²SCAN (PAW, 480 eV). A barrier joins r²SCAN's Fermi level to the bulk's HSE06 band edges through the electrostatic potential in that middle, with spin–orbit coupling in the valence edge. It and the interface energy are means of the cell's two interfaces. The interface energy is against the bulk semiconductor and the strained contact, whose strain energy is the learned potential's, at the chemical potentials given, which are in the middle of any range that is left free, and against the pure element for any added atoms. That with no reservoir has each cell at the potentials that favour it least, of those that the two crystals allow. A relaxation has settled once its forces are under 0.12 eV/Å and the next step promises under 0.03 eV, or once they are under 0.35 eV/Å and two steps have gained under 0.03 eV.", "check_against_measurements": {"summary": "This method failed its comparison with measurements on such contacts. Against published barriers of 12 compound contacts on Si and Ge, half of them sputtered nitrides and most with one reading, it was 0.30 eV off (root mean square). The difference between two contacts was 0.36 eV off, which is worse than the 0.26 eV of predicting none, and had the right sign in only 7 of 18 pairs that differ by 0.2 eV or more. Three of the nitrides, including the worst miss, had an amorphous layer at the interface, which the calculation lacks, but it fails without them too. SiGe and interface energies are unchecked. So these values are this method's, and aren't known to be a real contact's.", "properties": {}}, "notes": ["every interface is clean and at 0 K; the search lets the outer 3 to 4 Å of each crystal mix, which for a reactive metal can take up most or all of the contact, as that may be only 11 Å thick", "the search is short and can miss the lowest arrangement, and the barriers have no image lowering or band bending", "the k-mesh is shifted to leave out the zone's centre, so states at a band's very edge aren't sampled; a negative barrier means that the Fermi level lies in the band, and its size is rough", "VASP supplied the band edges' small steps from the k-mesh to the true extrema, and the spin–orbit shift"], "caution": "Some of these results are doubtful; see the notes after them.", "electron_barrier_eV": 0.33, "hole_barrier_eV": 0.79, "hse06_band_gap_eV": 1.12, "interface_energy_J_per_m2": -0.65, "interface_energy_with_no_reservoir_J_per_m2": -0.41, "values_are": "means over the cells", "cells_without_a_result": 0, "barrier_standard_error_eV": 0.18, "barrier_standard_error_is": "from the difference between a cell's two interfaces", "chemical_potentials_against_the_elements_eV": {"Si": 0.0, "Zr": -0.44, "Rh": -0.89}, "cells": [{"contact_face": "(110)", "contact_strains_percent": [-1.2, -3.9], "area_angstrom2": 74.0, "formula": "Rh19Si94Zr33", "electron_barrier_eV": 0.33, "hole_barrier_eV": 0.79, "interface_energy_J_per_m2": -0.65, "rough_electron_barriers_at_the_semiconductors_upper_and_lower_faces_from_the_field_in_its_middle_eV": [0.15, 0.51], "k_mesh": [6, 2, 1], "largest_force_eV_per_angstrom": 0.11, "relaxation_settled": true, "thickest_mixed_layer_angstrom": 3.1, "contact_atoms": 52, "contact_atoms_over_3.6_angstrom_from_the_semiconductors": 18, "structure_from_the_learned_potential": {"lattice_angstrom": [[3.846, 3.846, 0.0], [-11.539, 7.693, 0.0], [3.703, -1.125, 37.805]], "species": ["Zr", "Zr", "Zr", "Rh", "Rh", "Rh", "Rh", "Rh", "Rh", "Zr", "Zr", "Zr", "Si", "Si", "Si", "Si", "Zr", "Zr", "Rh", "Si", "Si", "Si", "Si", "Si", "Zr", "Si", "Zr", "Si", "Si", "Si", "Si", "Si", "Si", "Si", "Si", "Si", "Si", "Si", "Si", "Si", "Si", "Si", "Si", "Si", "Si", "Si", "Si", "Si", "Si", "Si", "Si", "Si", "Si", "Si", "Si", "Si", "Si", "Si", "Si", "Si", "Si", "Si", "Si", "Si", "Si", "Si", "Si", "Si", "Si", "Si", "Si", "Si", "Si", "Si", "Si", "Si", "Si", "Si", "Si", "Si", "Si", "Si", "Si", "Si", "Si", "Si", "Si", "Si", "Si", "Si", "Si", "Si", "Si", "Si", "Si", "Si", "Si", "Si", "Si", "Si", "Si", "Si", "Si", "Si", "Zr", "Si", "Si", "Zr", "Si", "Si", "Rh", "Rh", "Rh", "Rh", "Rh", "Si", "Si", "Rh", "Si", "Zr", "Zr", "Zr", "Zr", "Zr", "Zr", "Zr", "Zr", "Zr", "Zr", "Zr", "Zr", "Rh", "Rh", "Rh", "Rh", "Rh", "Rh", "Zr", "Zr", "Zr", "Zr", "Zr", "Zr", "Zr", "Zr", "Zr"], "cartesian_positions_angstrom": [[0.586, 4.501, -16.71], [-9.563, 6.776, -16.375], [-4.336, 5.759, -16.413], [-7.054, 6.138, -15.75], [-3.789, 3.204, -15.822], [3.287, 3.706, -15.697], [1.335, 1.79, -15.73], [-1.827, 5.203, -15.792], [-5.122, 8.128, -15.592], [-1.211, 2.458, -14.722], [-7.851, 8.82, -14.449], [-2.198, 7.781, -14.307], [1.424, 3.748, -14.297], [-10.447, 7.797, -13.906], [-3.05, 4.4, -13.918], [-6.0, 6.782, -13.798], [-4.766, 9.52, -13.083], [-0.282, 5.441, -13.09], [-4.02, 6.185, -12.83], [0.469, 2.584, -12.483], [-7.262, 10.058, -12.138], [-1.92, 3.32, -12.057], [-6.888, 7.755, -11.856], [-4.479, 4.027, -11.766], [2.514, 4.484, -11.702], [-3.025, 7.869, -11.522], [-9.576, 8.418, -11.234], [-7.668, 5.979, -10.333], [-0.064, 4.877, -10.323], [-3.818, 5.857, -10.339], [-0.025, 2.476, -9.967], [-7.736, 10.33, -9.882], [-1.894, 5.653, -8.965], [-2.036, 1.789, -8.901], [-5.733, 5.867, -8.94], [-5.714, 9.737, -8.842], [1.894, 1.936, -8.675], [-1.9, 7.678, -7.627], [-2.013, 3.781, -7.543], [-5.743, 7.744, -7.522], [-9.566, 7.696, -7.373], [1.921, 3.872, -7.385], [3.862, 3.848, -6.076], [-3.804, 7.694, -6.175], [-7.627, 7.708, -6.096], [-0.067, 3.835, -6.132], [-3.894, 3.84, -6.145], [0.0, 1.923, -4.76], [-7.693, 5.77, -4.76], [-7.693, 9.616, -4.76], [0.0, 5.77, -4.76], [-3.846, 5.77, -4.76], [-5.77, 9.616, -3.4], [-1.923, 5.77, -3.4], [-5.77, 5.77, -3.4], [1.923, 1.923, -3.4], [-1.923, 1.923, -3.4], [-9.616, 7.693, -2.04], [-1.923, 7.693, -2.04], [-5.77, 7.693, -2.04], [1.923, 3.846, -2.04], [-1.923, 3.846, -2.04], [-3.846, 7.693, -0.68], [0.0, 3.846, -0.68], [-3.846, 3.846, -0.68], [-7.693, 7.693, -0.68], [3.846, 3.846, -0.68], [-7.693, 5.77, 0.68], [0.0, 5.77, 0.68], [-3.846, 5.77, 0.68], [-7.693, 9.616, 0.68], [0.0, 1.923, 0.68], [-1.923, 5.77, 2.04], [1.923, 1.923, 2.04], [-1.923, 1.923, 2.04], [-5.77, 5.77, 2.04], [-5.77, 9.616, 2.04], [-1.923, 7.693, 3.4], [1.923, 3.846, 3.4], [-1.923, 3.846, 3.4], [-5.77, 7.693, 3.4], [-9.616, 7.693, 3.4], [0.0, 3.846, 4.76], [-7.693, 7.693, 4.76], [3.846, 3.846, 4.76], [-3.846, 3.846, 4.76], [-3.846, 7.693, 4.76], [0.014, 5.755, 6.093], [-7.758, 9.633, 6.074], [-0.005, 1.925, 6.15], [-3.816, 5.759, 6.151], [-7.681, 5.77, 6.149], [-5.855, 9.681, 7.384], [-1.944, 1.957, 7.484], [-1.858, 5.611, 7.487], [-5.739, 5.746, 7.52], [1.926, 1.981, 7.524], [-5.994, 7.85, 8.785], [-1.679, 7.492, 8.808], [-9.788, 7.69, 8.807], [1.804, 3.967, 8.904], [-1.864, 3.75, 8.978], [-7.848, 7.404, 10.241], [-0.088, 0.428, 10.301], [-5.789, 5.731, 10.415], [-3.717, 3.842, 10.413], [-0.032, 3.599, 10.462], [-9.172, 9.649, 10.577], [-3.128, 6.969, 10.649], [-4.767, 8.688, 10.66], [-6.593, 8.386, 12.226], [-0.035, 1.895, 12.162], [-1.366, 7.213, 12.324], [-3.351, 5.293, 12.314], [-8.483, 6.521, 12.405], [-7.199, 10.841, 12.43], [-0.794, 4.801, 12.414], [1.725, 3.979, 12.462], [-5.893, 5.966, 12.949], [-2.597, 2.747, 13.258], [-3.948, 7.851, 13.376], [-9.143, 8.993, 13.518], [0.295, 3.512, 14.778], [-6.127, 9.897, 14.892], [-1.823, 5.666, 14.858], [-0.573, 0.511, 14.821], [-4.744, 4.755, 15.019], [-7.014, 6.947, 15.139], [-2.637, 2.681, 16.364], [-9.128, 9.067, 16.434], [-3.966, 7.766, 16.5], [-1.392, 7.136, 17.403], [-0.127, 2.068, 17.298], [-6.514, 8.386, 17.49], [-3.309, 5.232, 17.43], [1.787, 3.986, 17.283], [-8.445, 6.455, 17.497], [-5.876, 5.815, 18.215], [-0.734, 4.624, 18.122], [-7.186, 10.992, 18.025], [-3.759, 3.684, 19.711], [1.401, 2.503, 19.663], [-5.052, 8.822, 19.82], [-2.875, 6.652, 19.849], [-1.564, 1.639, 19.612], [-8.052, 7.987, 19.798]]}, "structure_relaxed_in_r2scan": {"lattice_angstrom": [[3.846, 3.846, 0.0], [-11.539, 7.693, 0.0], [3.766, -1.113, 37.795]], "species": ["Zr", "Zr", "Zr", "Rh", "Rh", "Rh", "Rh", "Rh", "Rh", "Zr", "Zr", "Zr", "Si", "Si", "Si", "Si", "Zr", "Zr", "Rh", "Si", "Si", "Si", "Si", "Si", "Zr", "Si", "Zr", "Si", "Si", "Si", "Si", "Si", "Si", "Si", "Si", "Si", "Si", "Si", "Si", "Si", "Si", "Si", "Si", "Si", "Si", "Si", "Si", "Si", "Si", "Si", "Si", "Si", "Si", "Si", "Si", "Si", "Si", "Si", "Si", "Si", "Si", "Si", "Si", "Si", "Si", "Si", "Si", "Si", "Si", "Si", "Si", "Si", "Si", "Si", "Si", "Si", "Si", "Si", "Si", "Si", "Si", "Si", "Si", "Si", "Si", "Si", "Si", "Si", "Si", "Si", "Si", "Si", "Si", "Si", "Si", "Si", "Si", "Si", "Si", "Si", "Si", "Si", "Si", "Si", "Zr", "Si", "Si", "Zr", "Si", "Si", "Rh", "Rh", "Rh", "Rh", "Rh", "Si", "Si", "Rh", "Si", "Zr", "Zr", "Zr", "Zr", "Zr", "Zr", "Zr", "Zr", "Zr", "Zr", "Zr", "Zr", "Rh", "Rh", "Rh", "Rh", "Rh", "Rh", "Zr", "Zr", "Zr", "Zr", "Zr", "Zr", "Zr", "Zr", "Zr"], "cartesian_positions_angstrom": [[0.493, 4.457, -16.814], [-9.601, 6.753, -16.471], [-4.38, 5.768, -16.561], [-7.121, 6.029, -15.734], [-3.828, 3.228, -15.752], [3.214, 3.675, -15.678], [1.238, 1.767, -15.717], [-1.865, 5.222, -15.768], [-5.212, 8.074, -15.615], [-1.308, 2.428, -14.783], [-7.919, 8.773, -14.421], [-2.199, 7.71, -14.288], [1.314, 3.768, -14.361], [-10.47, 7.669, -13.948], [-3.095, 4.496, -13.884], [-6.028, 6.737, -13.844], [-4.779, 9.425, -13.086], [-0.338, 5.423, -13.044], [-4.148, 6.18, -12.704], [0.433, 2.555, -12.568], [-7.208, 9.999, -12.136], [-1.972, 3.208, -12.113], [-6.855, 7.684, -11.89], [-4.51, 3.989, -11.702], [2.55, 4.378, -11.792], [-3.033, 7.847, -11.463], [-9.559, 8.461, -11.308], [-7.674, 5.982, -10.34], [-0.039, 4.92, -10.297], [-3.816, 5.821, -10.281], [-0.037, 2.495, -10.038], [-7.76, 10.364, -9.899], [-1.891, 5.644, -8.927], [-2.014, 1.794, -8.891], [-5.75, 5.846, -8.919], [-5.738, 9.731, -8.858], [1.882, 1.927, -8.7], [-1.898, 7.67, -7.61], [-1.997, 3.772, -7.52], [-5.749, 7.736, -7.523], [-9.562, 7.688, -7.386], [1.923, 3.862, -7.395], [3.861, 3.844, -6.083], [-3.81, 7.696, -6.172], [-7.63, 7.709, -6.094], [-0.056, 3.835, -6.126], [-3.887, 3.84, -6.137], [0.0, 1.923, -4.76], [-7.693, 5.77, -4.76], [-7.693, 9.616, -4.76], [0.0, 5.77, -4.76], [-3.846, 5.77, -4.76], [-5.77, 9.616, -3.4], [-1.923, 5.77, -3.4], [-5.77, 5.77, -3.4], [1.923, 1.923, -3.4], [-1.923, 1.923, -3.4], [-9.616, 7.693, -2.04], [-1.923, 7.693, -2.04], [-5.77, 7.693, -2.04], [1.923, 3.846, -2.04], [-1.923, 3.846, -2.04], [-3.846, 7.693, -0.68], [0.0, 3.846, -0.68], [-3.846, 3.846, -0.68], [-7.693, 7.693, -0.68], [3.846, 3.846, -0.68], [-7.693, 5.77, 0.68], [0.0, 5.77, 0.68], [-3.846, 5.77, 0.68], [-7.693, 9.616, 0.68], [0.0, 1.923, 0.68], [-1.923, 5.77, 2.04], [1.923, 1.923, 2.04], [-1.923, 1.923, 2.04], [-5.77, 5.77, 2.04], [-5.77, 9.616, 2.04], [-1.923, 7.693, 3.4], [1.923, 3.846, 3.4], [-1.923, 3.846, 3.4], [-5.77, 7.693, 3.4], [-9.616, 7.693, 3.4], [0.0, 3.846, 4.76], [-7.693, 7.693, 4.76], [3.846, 3.846, 4.76], [-3.846, 3.846, 4.76], [-3.846, 7.693, 4.76], [0.01, 5.756, 6.101], [-7.755, 9.635, 6.074], [-0.01, 1.917, 6.149], [-3.816, 5.765, 6.15], [-7.671, 5.772, 6.139], [-5.839, 9.668, 7.372], [-1.944, 1.963, 7.497], [-1.866, 5.627, 7.494], [-5.738, 5.761, 7.51], [1.922, 1.99, 7.514], [-5.969, 7.861, 8.799], [-1.664, 7.532, 8.783], [-9.749, 7.682, 8.784], [1.769, 3.959, 8.912], [-1.858, 3.764, 8.987], [-7.823, 7.423, 10.247], [-0.054, 0.371, 10.26], [-5.738, 5.754, 10.432], [-3.727, 3.788, 10.412], [-0.075, 3.546, 10.549], [-9.172, 9.663, 10.561], [-3.089, 7.018, 10.634], [-4.749, 8.744, 10.66], [-6.559, 8.416, 12.215], [-0.009, 1.76, 12.147], [-1.327, 7.242, 12.333], [-3.33, 5.314, 12.262], [-8.443, 6.575, 12.425], [-7.19, 10.823, 12.456], [-0.778, 4.885, 12.388], [1.736, 3.897, 12.483], [-5.904, 6.013, 12.956], [-2.542, 2.773, 13.252], [-3.927, 7.872, 13.328], [-9.132, 8.982, 13.543], [0.291, 3.515, 14.759], [-6.104, 9.896, 14.94], [-1.788, 5.693, 14.847], [-0.551, 0.471, 14.863], [-4.702, 4.772, 14.954], [-6.986, 6.951, 15.146], [-2.629, 2.681, 16.305], [-9.154, 9.059, 16.488], [-3.943, 7.758, 16.471], [-1.353, 7.141, 17.304], [-0.159, 2.106, 17.218], [-6.488, 8.339, 17.468], [-3.273, 5.226, 17.333], [1.766, 4.003, 17.227], [-8.409, 6.403, 17.471], [-5.857, 5.792, 18.251], [-0.747, 4.642, 18.169], [-7.186, 10.974, 18.037], [-3.745, 3.692, 19.666], [1.384, 2.511, 19.65], [-5.08, 8.797, 19.811], [-2.889, 6.672, 19.844], [-1.542, 1.646, 19.589], [-8.114, 7.987, 19.784]]}}], "notes_on_the_results": {"notes": ["in its cell the two crystals have mixed, so the interface isn't abrupt: the barrier there is that of the mixed layer found, and not of the contact's own crystal and face, and the interface energy includes the heat of that reaction, as far as this thin cell and short search let it go", "the search could add or remove atoms at the chemical potentials given, as if from a reservoir, and the interface energy includes what that gained; had the two crystals been their only source, with pure elements left over, the same cells would give −0.41 J/m², or less if those elements reacted in turn"]}, "run_times": ["structure search with the learned potential PET-MAD, 4 runs (135 to 153 atoms): 721 to 826 s each on 16 vCPUs (AMD EPYC).", "r²SCAN relaxation in our DFT code (146 atoms): 323 s on 16 vCPUs (AMD EPYC).", "r²SCAN single point in our DFT code (146 atoms): 647 s on 16 vCPUs (AMD EPYC)."]}